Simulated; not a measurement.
{"fragment": "AlCpCl2", "formula": "AlC5H5Cl2", "abbreviations": {"Cp": "cyclopentadienyl, C5H5"}, "face": "RuAl(110)", "about": "Part of a network of reactions for the thermal atomic layer deposition of RuAl on itself. The slab was cut from the crystal at rev-vdW-DF2's lattice (a = 2.993 Å), and is 6.3 Å thick, with its lowest 50% of atoms held and Al and Ru outermost. In rev-vdW-DF2 its surface energy is 42% above that of the lowest face that was tried, (100), at chemical potentials midway between those of the film's equilibria with its two neighbouring solids. In rev-vdW-DF2's tests of this slab with Cl, CO and an adatom, a finer k-mesh than the energies' moved an energy of adsorption by up to 0.007 eV (0.4%), a wider cell (where the site was the same) by 0.01 eV (0.6%), and more held layers by 0.05 eV (2.7%), where the percentages are of those energies' mean size. The clean slab has no moment in rev-vdW-DF2, but r²SCAN+rVV10 has a magnetic state that is 1 meV an atom lower, which isn't used.", "method": "Plane-wave PAW DFT. rev-vdW-DF2 made the structures and vibrations, from starts that learned potentials proposed, and r²SCAN+rVV10, optB88-vdW and RPBE are single points on those structures. optB88-vdW is close kin to rev-vdW-DF2, so their agreement shows little, and RPBE has no dispersion, so it binds large fragments too weakly. A star marks what is adsorbed. Each fragment is alone in its cell on a clean face, where a film that grows is crowded and rough. Energies are electronic, with no zero-point energy unless they say so. The slab is Al32Ru32, with its lowest 32 atoms held, in a cell of 1.01 nm² by 22.5 Å, with a dipole correction. Its k-mesh is 2×2 shifted for structures and 3×3 for energies, which are extrapolated from a Gaussian smearing of 0.2 eV. Each energy had a search for lower electronic states. rev-vdW-DF2's also tested for a magnet, and the other methods have spin only where it found one. Free molecules and solids were relaxed in rev-vdW-DF2 too, in cells and meshes of their own, and each method has one cutoff for them and the slab. Atoms count as bonded within 1.22 times the sum of their covalent radii plus 0.1 Å, and hollows of different stacking aren't told apart. Wavenumbers are with the slab held still, so by the reduced mass the stretch of a bond to one of its atoms is too low, by up to about half where that atom is much the lighter.", "search": "The learned potential PET-MAD relaxed 112 starts, which were made by docking it at random sites. It then tried 96 changes to the lowest. Another learned potential relaxed 144 more starts. DFT relaxed 3 of the proposed structures.", "known_errors": ["Against 9 binding energies of H, O and small molecules on Ru, Rh and Ir, derived from measurements, the mean absolute error was 0.33 eV (29% of the mean size) in rev-vdW-DF2, 0.49 (43%) in r²SCAN+rVV10, 0.33 (29%) in optB88-vdW and 0.29 (25%) in RPBE. In rev-vdW-DF2, all of them were too strong. RPBE's error is mostly that of NH₃ and two alkanes, which it binds too weakly or not at all. In rev-vdW-DF2, 7 differences between them of over 0.2 eV (0.61 on average) were 25% off, and 100% had the right sign. So rev-vdW-DF2 missed our pass mark (0.2 eV and 25%, with differences under 50% off and 85% right in sign). Trends between faces are barely tested. No measured case had a halogen, a precursor or a large ligand, or was on Mo or a compound.", "In all 26 whole reactions that were checked against tabulated enthalpies (of metal halides, carbonyls and RuO₄), all four methods put the way from the gaseous precursor to the film too far uphill, by a mean 1.6 to 1.9 eV a molecule (47% to 57% of the mean size). Their spread doesn't show this error, and how it's shared among the steps is unknown.", "A random 75 early fragments were searched again, about three times as hard and from another seed. In rev-vdW-DF2 that found a state over 0.1 eV lower (3% of a mean formation energy) in 6 of them, by at most 0.8 eV. The larger ones among them had had about 50 to 65 starts on PET-MAD, where later ones have 112."], "first_starts_that_became_something_else_on_PET-MAD": {"Al(Cp)* + 2 Cl*": 26, "AlCpCl* + Cl*": 18, "Al(cyclo[CCHCHCHCH])Cl2* + H*": 3, "Al(CHCHCHCHCHCl)Cl*": 1}, "adsorption_energy_eV": {"reaction": "AlCpCl2(g) → AlCpCl2*", "rev-vdW-DF2": -3.45, "r²SCAN+rVV10": -3.71, "optB88-vdW": -3.32, "RPBE": -1.51, "range": "2.20 eV, 73% of their mean size (0.39 eV without RPBE)", "signs": "agree"}, "formation_energy_eV": {"reaction": "Al(solid) + 5 CH4(g) + 2 HCl(g) → AlCpCl2* + 8.5 H2(g)", "rev-vdW-DF2": 0.2, "r²SCAN+rVV10": 0.5, "optB88-vdW": 0.1, "RPBE": 2.91, "range": "2.81 eV, 303% of their mean size (0.40 eV without RPBE)", "signs": "agree"}, "desorption": {"about": "Whole, by detailed balance with an ideal gas, assuming that every collision sticks with no barrier, on 15 sites a nm². It may react sooner. The adsorbate's atoms vibrate harmonically on a rigid slab, with imaginary modes and those under 50 cm⁻¹ raised to that, which understates the entropy of what is loosely bound.", "°C": [200, 300, 400], "rev-vdW-DF2_zero_point_change_on_adsorbing_eV": -0.04, "free_energy_of_adsorption_at_10_Pa_eV": {"rev-vdW-DF2": [-2.01, -1.7, -1.4], "r²SCAN+rVV10": [-2.27, -1.96, -1.66], "optB88-vdW": [-1.87, -1.57, -1.27], "RPBE": [-0.07, 0.23, 0.53]}, "log10_rate_constant_per_s": {"rev-vdW-DF2": [-17.6, -11.2, -6.8], "r²SCAN+rVV10": [-20.3, -13.5, -8.7], "optB88-vdW": [-16.2, -10.1, -5.8], "RPBE": [3.1, 5.8, 7.7], "range": [23.4, 19.3, 16.4], "range_without_RPBE": [4.1, 3.4, 2.9]}}, "in_rev-vdW-DF2": {"bonded": "Al to 1 Al and 2 Ru; C to 1 Ru (×4); Cl to 1 Ru (×2)", "bonds_to_the_slab_Å": {"Al1–Al(s)": [2.6], "Al1–Ru(s)": [2.61, 2.61], "C2–Ru(s)": [2.27], "C6–Ru(s)": [2.27], "C8–Ru(s)": [2.26], "C10–Ru(s)": [2.25], "Cl12–Ru(s)": [2.62], "Cl13–Ru(s)": [2.62]}, "own_bonds_Å": {"Al1–C4": 2.01, "C2–C4": 1.53, "C4–C6": 1.53, "C6–C8": 1.43, "C2–C10": 1.43, "C8–C10": 1.49, "Al1–Cl12": 2.21, "Al1–Cl13": 2.21}, "bader_charge_e": -0.52, "bader_charges_e": {"Al1": 1.99, "C2": -0.13, "C4": -0.62, "C6": -0.13, "C8": -0.17, "C10": -0.16, "Cl12": -0.73, "Cl13": -0.73}, "work_function_eV": {"clean": 4.91, "with_it": 4.53}, "d_band_centre_of_the_bonded_atoms_when_clean_eV": -0.83, "largest_move_of_a_slab_atom_Å": 0.16, "wavenumbers_cm-1": "57 74 90 110 124 133 142 215 227 238 300 318 376 414 450 555 574 725 738 792 796 875 902 915 951 955 1015 1029 1040 1141 1218 1282 1305 1345 2796 3056 3067 3078 3082", "poses_and_their_eV_above_it_on_the_structures_mesh": [["Al to 1 Al and 2 Ru; C to 1 Ru (×4); Cl to 1 Ru (×2)", 0.0], ["Al to 1 Al and 2 Ru; C to 1 Al and 1 Ru (×3); C to 1 Ru (×2); Cl to 1 Ru", 0.53]], "structure_Å": "Al1 0.00 0.00 2.05; C2 1.61 -2.61 2.26; H3 0.86 -3.26 2.71; C4 1.58 -1.12 2.60; H5 1.49 -1.06 3.72; C6 2.99 -0.66 2.27; H7 3.36 0.26 2.72; C8 3.84 -1.81 2.15; H9 4.85 -1.85 2.55; C10 2.97 -3.02 2.15; H11 3.34 -3.97 2.55; Cl12 0.31 2.09 2.69; Cl13 -1.87 -0.98 2.70; Al(s) 1.18 -0.84 -0.12; Ru(s) 0.32 1.71 0.10; Ru(s) -1.50 -0.87 0.10; Ru(s) 2.02 -3.27 0.13; Ru(s) 3.75 -0.82 0.13"}, "notes_on_the_results": {"doubts": ["It has a ring that lies on the slab, and holds its Al by only one carbon, so it's well on the way to splitting."]}, "run_times": ["a search for a fragment's poses with the learned potential PET-MAD (77 atoms): 1,024 s on 16 vCPUs (Intel Xeon).", "relaxations with a learned potential, and not DFT (77 atoms): 10 s on one shared H100.", "rev-vdW-DF2 relaxation of a slab, 4 runs (64 to 77 atoms): 22 to 215 s each on 16 vCPUs (AMD EPYC, Intel Xeon).", "rev-vdW-DF2 single point on a slab, with a search for lower electronic states, 3 runs (64 to 77 atoms): 40 to 566 s each on 16 vCPUs (Intel Xeon).", "r²SCAN+rVV10 single point on a slab, with a search for lower electronic states, 2 runs (64 to 77 atoms): 60 to 96 s each on 16 vCPUs (AMD EPYC).", "optB88-vdW single point on a slab, with a search for lower electronic states, 2 runs (64 to 77 atoms): 39 to 61 s each on 16 vCPUs (AMD EPYC, Intel Xeon).", "RPBE single point on a slab, with a search for lower electronic states, 2 runs (64 to 77 atoms): 22 to 29 s each on 16 vCPUs (AMD EPYC, Intel Xeon).", "rev-vdW-DF2 force constants of an adsorbate by finite differences in the DFT code, 3 runs (77 atoms): 311 to 555 s each on 16 vCPUs (AMD EPYC, Intel Xeon)."]}